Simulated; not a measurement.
{"formula": "MgAl2O4", "space_group": "Fd-3m", "property": "core-level binding energy in X-ray photoemission", "of": {"line": "O 1s"}, "method": {"name": "HSE06 without the valence electrons' spin–orbit coupling, with a core electron taken out of one atom in a supercell of 112 atoms, and the valence electrons relaxed (ΔSCF)", "program": "dft", "known_error": "In our tests without moments, this calculation in HSE06 missed 25 measured lines of B to Ti by 0.45 eV on average, mostly on the low side."}, "notes": ["The hole leaves the supercell charged. The DFT code adds 0.70 eV for its periodic images, with the electrons' permittivity of 2.9 that it gives in r²SCAN.", "Counted from the valence band's top, an energy tells as much of that top as of the atom's charge, and a spectrum that is counted from the Fermi level would lie higher.", "The energies are the calculation's own, with no measured line to set their scale. In the supercell, the DFT code's search for a lower state of the electrons was off. Satellites, vibrations and surfaces are left out.", "The remaining notes are on the crystal's structure and ground state.", "The gap in r²SCAN is typically 20 to 30% too narrow, by our tests."], "values": {"binding_energy_from_the_valence_band_top_eV": 526.84, "counted_from": "the valence band's top"}, "structure": {"origin_choice": 2, "cell": {"a": 8.085}, "sites": [["Mg", "8a", 0.125, 0.125, 0.125], ["Al", "16d", 0.5, 0.5, 0.5], ["O", "32e", 0.2636, 0.2636, 0.2636]], "relaxed_in": "r²SCAN", "starting_structure": "a measured one from the Crystallography Open Database"}, "ground_state": {"method": "r²SCAN", "program": "dft", "energy_above_hull_meV_per_atom": 0, "magnetic_order": "none"}, "notes_on_the_results": {"notes": ["The same calculation in plain r²SCAN gives 528.34 eV. Part of that difference is the core's own, and alike in all of the element's crystals."]}, "run_times": {"this_property": ["HSE06 single point (14 atoms, 32 k-points): 8 s on 16 vCPUs (AMD EPYC).", "r²SCAN DFPT permittivity and Born charges with their ground state (14 atoms, 4×4×4 k-mesh, 4×4×4 k-mesh for the density and further k-points of its own for the field's response): 11 s on 4 vCPUs (AMD EPYC).", "pydefect, image-charge correction: 2 s on 4 vCPUs (AMD EPYC).", "HSE06 ΔSCF core-level binding energy from a ground state and a spin-polarised core-hole run (112 atoms, 4 k-points): 13 min on 16 vCPUs (AMD EPYC).", "r²SCAN single point (14 atoms, 32 k-points): 5 s on 4 vCPUs (AMD EPYC).", "r²SCAN ΔSCF core-level binding energy from a ground state and a spin-polarised core-hole run (112 atoms, 4 k-points): 42 s on 16 vCPUs (AMD EPYC).", "Together these used 3.7 vCPU-hours."]}}